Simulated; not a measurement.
{"formula": "Fe3Rh12Zn", "space_group": "P4/mmm", "property": "electric field gradients and quadrupole couplings", "method": {"name": "r²SCAN", "program": "dft", "known_error": "In our tests on 74 crystals, none a known magnet or with a U, 83 quadrupole couplings lay typically 10% from the measured ones, but small ones can be far off, and in four salts with nearly degenerate d orbitals Fe's Mössbauer splittings were mostly 1.6 to 3 times too large."}, "notes": ["The gradients are for atoms at rest. Vzz is the tensor's principal value of largest size. A coupling is the size of eQVzz/h, for the isotope's tabulated quadrupole moment Q (Stone, IAEA, INDC(NDS)-0833, 2021). A site's number counts its element's sites in the structure's order.", "The gradients are those of the magnetic state, whose order, uneven filling of the orbitals or slight distortion can give a site a gradient or an asymmetry that the structure's symmetry forbids. Where it makes a site's atoms differ, the largest is given. An NQR line leaves out the hyperfine field of that order, which would split it.", "The remaining notes are on the crystal's structure and ground state.", "r²SCAN puts the magnetic metals Cr, Fe and Co too low in energy beside many of their compounds, so one that has been made can seem unstable, most of all where that element is among its competing phases.", "r²SCAN can give a metal moments that are too large, or that the real one lacks, and can choose the wrong order."], "caution": "The crystal's structure or ground state is in some doubt; see the notes after the results.", "structure": {"cell": {"a": 3.782, "c": 15.11}, "sites": [["Fe", "1a", 0, 0, 0], ["Fe", "2g", 0, 0, 0.2512], ["Rh", "1c", 0.5, 0.5, 0], ["Rh", "1d", 0.5, 0.5, 0.5], ["Rh", "2h", 0.5, 0.5, 0.2481], ["Rh", "4i", 0, 0.5, 0.1244], ["Rh", "4i", 0, 0.5, 0.3727], ["Zn", "1b", 0, 0, 0.5]], "relaxed_in": "r²SCAN", "starting_structure": "a calculated one from the Alexandria database"}, "values": {"sites": {"Fe1": {"Vzz_1e21_V_per_m2": -0.25, "asymmetry": 0.0}, "Fe2": {"Vzz_1e21_V_per_m2": -0.15, "asymmetry": 0.0}, "Rh1": {"Vzz_1e21_V_per_m2": -0.87, "asymmetry": 0.0}, "Rh2": {"Vzz_1e21_V_per_m2": -0.65, "asymmetry": 0.0}, "Rh3": {"Vzz_1e21_V_per_m2": -0.92, "asymmetry": 0.0}, "Rh4": {"Vzz_1e21_V_per_m2": -1.25, "asymmetry": 0.31}, "Rh5": {"Vzz_1e21_V_per_m2": null}, "Zn": {"Vzz_1e21_V_per_m2": 0.51, "asymmetry": 0.0, "Vzz_axis": "along c", "isotope": "67Zn", "quadrupole_coupling_size_MHz": 1.5, "highest_NQR_line_MHz": 0.45}}}, "ground_state": {"method": "r²SCAN", "program": "dft", "energy_above_hull_meV_per_atom": 56, "magnetic_order": "antiferromagnetic", "kind_of_order_is_decided_in_this_method": false}, "notes_on_the_results": {"notes": ["In 10²¹ V/m², Vzz comes out as −0.48 (asymmetry 0.48) at Rh5. That isn't given as a value, since it changes much with the k-points.", "At Fe1, Fe2, Rh1, Rh2, Rh3 and Rh4, a coarser mesh of k-points may change the gradient by up to a quarter, or by 0.04 × 10²¹ V/m² where it is small.", "The remaining notes are on the crystal's structure and ground state.", "The magnetic order is undecided, since the lowest states are too close to rank with confidence."]}, "run_times": {"this_property": ["r²SCAN single point with electric field gradients, 2 runs (32 atoms, spin-polarised): 2.6 min (128 k-points) and 5.5 min (242 k-points) on 16 vCPUs (Intel Xeon)."]}}